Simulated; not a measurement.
{"formula": "Sc3Ru2Ge3", "space_group": "Cmcm", "property": "optical response and colour of a metal", "method": {"name": "r²SCAN", "program": "dft", "known_error": "In our tests on 21 metals, its reflectance near 633 nm missed the measured one by 4 percentage points in the median, but by 19 to 28 in copper, TiN and AuAl₂, and in an earlier test by 38 in VN."}, "notes": ["The spectrum is that of independent particles, without local fields or spin–orbit coupling. The free electrons' damping isn't calculated, but taken as 0.1 eV. The transitions between bands are smeared by 0.1 eV, and their lifetimes, which would smooth peaks and dips, are left out.", "A reflectance is a flat surface's at normal incidence, and the colour is that of its mirror reflection in daylight. They and ε are means over polarisations. The film is free-standing and has that mean ε, and the sunlight is AM1.5G. The sphere is far smaller than the wavelength, and a value for a range is a mean over photon energy. The dip is the lowest clear local minimum from 390 to 750 nm, and its place is only rough.", "The lowest plasmon is taken as the first energy at which ε₁ rises through zero with an ε₂ under 2, or under 5 if that zero is sharp. The strongest peak of energy loss can lie far higher. Over 8 eV ε₁ often grazes zero, so the plasmon can be many eV wide, and another zero could have counted. Its energy hasn't been tested against measurement."], "structure": {"cell": {"a": 4.128, "b": 10.341, "c": 13.252}, "sites": [["Sc", "4c", 0, 0.1527, 0.25], ["Sc", "8f", 0, 0.422, 0.113], ["Ru", "8f", 0, 0.2856, 0.5838], ["Ge", "4c", 0, 0.8429, 0.25], ["Ge", "8f", 0, 0.1109, 0.0429]], "relaxed_in": "r²SCAN", "starting_structure": "a guess, made by putting other elements into another crystal's structure, and relaxing or resizing it with learned potentials"}, "values": {"unscreened_plasma_energy_of_free_electrons_eV": 2.2, "least_unscreened_plasma_energy_over_polarisations_eV": 1.56, "polarisation_of_plasmon_and_onset": "along a", "lowest_plasmon_eV": 17.8, "interband_onset_eV": null, "reflectance_percent": {"450 nm": 45, "550 nm": 45, "633 nm": 43, "650 nm": 44}, "permittivity_at_633_nm": {"ε1": 5.2, "ε2": 14}, "dip_in_reflectance": {"wavelength_nm": 600, "reflectance_percent": 42}, "interband_ε2": {"0.5 eV": 19, "0.75 eV": 32, "1 eV": 33, "1.25 eV": 28, "1.5 eV": 22, "2 eV": 14, "3 eV": 16, "5 eV": 9.0}, "colour_CIELAB": {"L*": 73, "a*": -3, "b*": -1, "C*": 3}, "sunlight_absorbed_by_an_opaque_piece_percent": 50, "daylight_through_a_10_nm_film_percent": 28, "width_of_hyperbolic_range_eV": 0.0, "absorption_of_a_small_sphere_in_water_um2_per_um3": {"400 to 700 nm": 12, "700 to 1350 nm": 5.4}, "mean_interband_ε2_from_800_to_2500_nm": 28}, "ground_state": {"method": "r²SCAN", "program": "dft", "energy_above_hull_meV_per_atom": 48, "magnetic_order": "none"}, "notes_on_the_results": {"notes": ["The free electrons' plasma energy is 2.20 eV (2.9 along a, 1.9 along b and 1.6 along c). The plasmon is given for light polarised along a, where the crystal conducts best. That polarisation's ε₁ first rises through zero at 0.42 eV, but with an ε₂ of 33 that is too damped to count as a plasmon. The lowest zero that is sharp, or has little loss, is the plasmon at 17.80 eV.", "Up to 8 eV, the mean ε₂ of the transitions between bands has local peaks of 38 at 0.9 eV and 17 at 2.4 eV. For light polarised along a, the ε₂ of the transitions between bands is already over 1 at 0.3 eV, the lowest energy that is looked at, so no onset is given. A clear window, in which it stays under 1 just above the plasmon, is looked for only where the plasmon lies under 5 eV.", "At 633 nm, by axis, ε is 1.8 + 17i along a, 8.3 + 12i along b and 5.4 + 13i along c. Depending on the polarisation, it reflects 49% along a, 39% along b and 42% along c, a contrast of 10 points.", "The absorption of a small sphere of it in water has no strong, clear peak between 0.5 and 5 eV, but rises to 49 μm² per μm³ by 5 eV. The sphere's plasmon needs ε₁ near −3.5 and a small ε₂.", "From 3.49 eV to 4.80 eV, ε₁ is negative for one polarisation and positive for another, and that is the widest of several such stretches. But to count as hyperbolic it has to be larger in size than ε₂ in both, and no such range is 0.05 eV wide. Within that stretch it comes nearest at 3.81 eV, where ε is 1.3 + 12i along a, −0.91 + 14i along b and −1.3 + 12i along c."]}, "run_times": {"this_property": ["r²SCAN single point with independent-particle optics (16 atoms, 288 k-points, 144-point k-mesh for the optics, 241 bands, k·p interpolation between the k-points): 45 s on 16 vCPUs (AMD EPYC)."]}}